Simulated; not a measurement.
{"formula": "Pd4Au3Ga", "space_group": "I4/mmm", "property": "band gap", "method": {"name": "HSE06, without phonons or spin–orbit coupling, but for the values that name the coupling", "program": "dft", "known_error": "In our tests HSE06 closed several narrow gaps, of up to 0.3 eV, and an optical one of 0.75 eV. A zero can also be false where the real crystal has a lower symmetry."}, "values": {"band_gap_eV": 0.0, "band_gap_with_spin_orbit_eV": 0.0}, "structure": {"cell": {"a": 4.171, "c": 14.504}, "sites": [["Pd", "8g", 0, 0.5, 0.1184], ["Au", "2a", 0, 0, 0], ["Au", "4e", 0, 0, 0.2492], ["Ga", "2b", 0, 0, 0.5]], "relaxed_in": "r²SCAN", "starting_structure": "a calculated one from the Alexandria database"}, "ground_state": {"method": "r²SCAN", "program": "dft", "energy_above_hull_meV_per_atom": 15, "band_gap_eV": 0.0, "band_gap_with_spin_orbit_eV": 0.0, "magnetic_order": "none"}, "notes_on_the_results": {"notes": ["When HSE06 is made self-consistent with spin–orbit coupling, there is still no gap."]}, "run_times": {"this_property": ["HSE06 single point with band energies (8 atoms, 147 k-points, bands at 8 k-points): 21 s on 16 vCPUs (AMD EPYC).", "r²SCAN+SOC single point with band energies (8 atoms, 243 k-points, with a search for the band edges over many further k-points): 17 s on 16 vCPUs (AMD EPYC).", "HSE06+SOC single point with band energies (8 atoms, 147 k-points, bands at 4 k-points): 1.7 min on 32 vCPUs (AMD EPYC).", "Together these used 66 vCPU-minutes."]}}